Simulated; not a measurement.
{"formula": "AgMgGaF6", "space_group": "P-31c", "property": "orbital make-up of the electronic states", "method": {"name": "r²SCAN, with Löwdin's projections of the states", "program": "our DFT code", "known_error": "In our tests on 61 crystals, our DFT code and VASP agreed within 0.05 eV on a centre and 1 point on a share nine times in ten, but another choice of orbitals often changes a share by 10 to 60% of itself, and typically moves a centre by 0.1 eV, or by 0.3 for an early metal's d and 0.7 for a metal's p."}, "notes": ["Our DFT code projects the states on free atoms' orbitals, made orthogonal by Löwdin's method, and our own script averages over energy, so counts and shares are approximate.", "A shell's centre is the mean energy of the middle 80% of its filled states, over all its element's atoms, and its marks are the means around their 10% and 90% points. Its count includes its share of the bonds, so a formally empty shell has one too.", "What a shell has below the lowest energy that is counted, as in the 2s bands of N, O and F, is left out, so its count can be short.", "Energies are from the valence-band top, and states are counted down to −12 eV, or −17 for Ga 4s. A shell may have gaps between its marks, so its centre is a mean and needn't be a level. Weight in a distant band can pull a mark far out, and the centre too.", "The shares of the highest filled and the lowest empty state are means over any states that are degenerate with them. Those within 0.3 eV can differ, since a flatter band nearby can outweigh that state.", "The remaining notes are on the crystal's structure and ground state.", "r²SCAN puts Cu's and Ag's filled d levels too high, so such a compound's gap is typically 1 to 2 eV too narrow, and can close."], "caution": "Some of these results are doubtful; see the notes after them.", "structure": {"cell": {"a": 5.202, "c": 10.284}, "sites": [["Ag", "2b", 0, 0, 0], ["Mg", "2c", "1/3", "2/3", 0.25], ["Ga", "2d", "2/3", "1/3", 0.25], ["F", "12i", 0.0132, 0.3806, 0.6482]], "relaxed_in": "r²SCAN", "starting_structure": "a calculated one from the Alexandria database"}, "values": {"filled_shells": {"Ag 4d": {"electrons_per_atom": 10.0, "centre_eV": -0.55, "lower_mark_eV": -1.6, "upper_mark_eV": -0.1}, "Ga 4s": {"electrons_per_atom": 0.4, "centre_eV": -7.49, "lower_mark_eV": -7.5, "upper_mark_eV": -7.2}, "Ga 4p": {"electrons_per_atom": 0.5, "centre_eV": -5.65, "lower_mark_eV": -6.0, "upper_mark_eV": -4.5}, "F 2p": {"electrons_per_atom": 5.7, "centre_eV": -4.3, "lower_mark_eV": -6.0, "upper_mark_eV": -3.3}}, "shares_within_0.3_eV_of_the_valence_band_top_percent": {"Ag 4d": 87, "F 2p": 11, "the rest": 1}, "shares_within_0.3_eV_of_the_conduction_band_bottom_percent": {"Ga 4s": 15, "F 2p": 4, "Ga 4p": 1, "the rest": 81}, "shares_of_the_highest_filled_state_percent": {"Ag 4d": 84, "F 2p": 15, "the rest": 1}, "shares_of_the_lowest_empty_state_percent": {"Ga 4s": 15, "F 2p": 2, "the rest": 83}}, "ground_state": {"method": "r²SCAN", "program": "our DFT code", "energy_above_hull_meV_per_atom": 28, "magnetic_order": "none"}, "notes_on_the_results": {"notes": ["The rest of the states lies in shells that aren't named, such as most elements' outer s, or in no orbital, as between the atoms. At the conduction-band bottom it is so large that the named shells are a poor description. Most metals' empty p shells aren't projected on, so their neighbours' counts and shares take in part of that weight."]}, "run_times": {"this_property": ["Our DFT code, r²SCAN single point with density of states (18 atoms, 108 k-points, 864-point k-mesh for the density of states): 15 s on 16 vCPUs (AMD EPYC)."]}}